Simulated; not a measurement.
{"reaction": "SiMe3I → SiMe2I + Me", "what": "Loss of Me from iodotrimethylsilane as a radical, in the gas", "ligands": {"Me": "methyl"}, "about": "Each species is calculated as one uncharged molecule in vacuum, in its lowest form found, whatever its form in a real solid, liquid or vapour. Molecules are chosen to fill series, and some have never been made.", "series": ["Loss of Me from MMe3I as a radical, in the gas", "Loss of X from SiIX3 as a radical, in the gas", "Loss of Me from SiMe3Z as a radical, in the gas"], "method": {"program": "The DFT code, in Gaussian basis sets, with all electrons and scalar relativity (X2C).", "structures": "Shapes, conformers and spins were searched with the learned potential OrbMol-v2. The lowest few of each spin were then relaxed in PBE0-D3(BJ), which also gave the harmonic vibrations. That used x2c-TZVPPall on C and H, and the energies' basis on other atoms.", "energies": "Single points on those structures, each with a search for lower electronic states, in x2c-TZVPPall (quadruple zeta from K on) with added diffuse functions, and with no counterpoise correction. Open shells are unrestricted, and so is a singlet where that lowers it. Each species has the spin that is lowest in ωB97M-V, which is the main method. ωB97M(2) is a double hybrid.", "CCSD(T)": "On restricted Hartree–Fock orbitals, in x2c-TZVPPall, plus MP2's change on going to x2c-QZVPPall with added diffuse functions. Hf to Hg instead have cc-pwCVTZ-PP and cc-pwCVQZ-PP, with core potentials. The valence is correlated, with any shells just under it, and the rest is frozen. It isn't extrapolated to a complete basis.", "thermal_terms": "An ideal gas at 1 bar, of rigid rotors with PBE0-D3(BJ)'s unscaled harmonic vibrations. The entropy of modes under about 100 cm⁻¹ is damped by Grimme's formula. Only one conformer counts, so entropies and free energies of floppy molecules are rough. All the methods share these terms, and the spin–orbit shift.", "charges_and_bond_orders": "Intrinsic charges and spin populations come from the DFT code's own form of intrinsic atomic orbitals, and bond orders are Wiberg–Mayer indices in similar orbitals.", "spin_orbit_coupling": "Its shift is that of self-consistent two-component PBE0, in a triple-zeta basis with spin–orbit core potentials on heavy atoms. A light degenerate radical has its first-order lowering instead, and a free F, Cl or Br atom has its hydride's shift plus that lowering (an atom's from the DFT code's built-in PBE atom)."}, "check_against_measurements": "On 36 measured main-group bond enthalpies (nearly all to H, halogens or alkyls, and none of them to Ga or In), ωB97M-V is off by a mean of 10 kJ/mol (3.1%), and passes the marks that were set beforehand. Its changes between like molecules are 18% off, and 40 of the 40 clear ones have the right sign. The other methods' mean errors are PBE0-D3(BJ) 4.7% on 39, r²SCAN-D4 5.4% on 39, ωB97M(2) 3.3%, CCSD(T) 3.3% on 38. Cases that the two ωB97M functionals were probably fitted to don't count for those.", "check_of_the_search": "Of 139 random reactions that were searched again, with 2.5 times the effort and other random starts, 0 of 263 species and 2 of 32 saddles came out over 4 kJ/mol lower. The largest fall in a barrier was 41 kJ/mol (13%). The reaction enthalpies moved by a mean of 0.1 kJ/mol (0.04%). That leaves out 1 whose repeat hadn't ended.", "products_less_reactants": {"enthalpy_at_298_K_kJ_per_mol": {"ωB97M-V": 389.0, "PBE0-D3(BJ)": 366.6, "r²SCAN-D4": 349.3, "ωB97M(2)": 387.8, "CCSD(T)": 378.8}, "agreement": "The 5 values agree on its sign. They span 40 kJ/mol, or 10% of ωB97M-V's.", "its_parts_kJ_per_mol": {"ωB97M-V electronic energy": 404.6, "spin–orbit shift": -0.4, "PBE0-D3(BJ) zero-point energy": -20.6, "heating to 298 K": 5.3}, "PBE0-D3(BJ)_entropy_at_298_K_J_per_mol_K": 174, "ωB97M-V_Gibbs_energy_at_1_bar_kJ_per_mol": {"298 K": 337, "500 K": 302, "700 K": 267}, "D3(BJ)_dispersion's_part_of_PBE0's_value_kJ_per_mol": 8.4}, "the_broken_bond_in_PBE0-D3(BJ)": {"ligand": "Me", "distances_Å": {"Si–C": 1.864}, "bond_order": 0.9, "relaxed_force_constant_N_per_m": 291, "ligand's_intrinsic_charge_e": -0.27, "ligand's_Bader_charge_e": -0.69, "electronic_energy_to_part_the_unrelaxed_fragments_kJ_per_mol": 416, "their_relaxation_afterwards_kJ_per_mol": {"the rest": -1, "the ligand": -34}}, "ceilings_on_the_rate": {"method": "A rough ceiling, as no path was searched: the equilibrium constant, times the rate at which the two products would rejoin if every collision of hard spheres 5 Å across did so, and at most kT/h. A barrier to rejoining, a change of spin or the need to line up makes the real rate lower, perhaps by powers of ten. It's the forward rate alone, in the high-pressure limit, so a small molecule at a reactor's pressure can be far slower, and a surface far faster. The rates aren't checked against measurements, and an error of 10 kJ/mol changes one 8-fold at 300 °C. The methods share their entropies, whose error can be tenfold too, and isn't in the spread.", "200 °C": {"log10_of_the_rate_per_s": {"ωB97M-V": -23.8, "PBE0-D3(BJ)": -21.3, "r²SCAN-D4": -19.4, "ωB97M(2)": -23.7, "CCSD(T)": -22.7}, "spread_across_methods_in_powers_of_ten": 4.4, "in_ωB97M-V": {"set_by": "the products' parting", "ΔH_kJ_per_mol": 389, "log10_of_the_prefactor_of_exp(−ΔH/RT)_per_s": 19.2}}, "300 °C": {"log10_of_the_rate_per_s": {"ωB97M-V": -16.4, "PBE0-D3(BJ)": -14.3, "r²SCAN-D4": -12.7, "ωB97M(2)": -16.3, "CCSD(T)": -15.4}, "spread_across_methods_in_powers_of_ten": 3.6, "in_ωB97M-V": {"set_by": "the products' parting", "ΔH_kJ_per_mol": 389, "log10_of_the_prefactor_of_exp(−ΔH/RT)_per_s": 19.1}}, "400 °C": {"log10_of_the_rate_per_s": {"ωB97M-V": -11.1, "PBE0-D3(BJ)": -9.4, "r²SCAN-D4": -8.0, "ωB97M(2)": -11.0, "CCSD(T)": -10.3}, "spread_across_methods_in_powers_of_ten": 3.1, "in_ωB97M-V": {"set_by": "the products' parting", "ΔH_kJ_per_mol": 388, "log10_of_the_prefactor_of_exp(−ΔH/RT)_per_s": 19.0}}}, "species": [{"species": "SiMe3I", "name": "iodotrimethylsilane", "formula": "C3H9ISi", "spin": "singlet", "starts_relaxed": {"by the learned potential": 16, "by DFT, until clearly higher": 1}, "in_PBE0-D3(BJ)": {"bonds_to_the_centre": [{"ligand": "Me", "count": 3, "distances_Å": {"Si–C": 1.863}, "bond_order": 0.9, "relaxed_force_constant_N_per_m": 292, "ligand's_intrinsic_charge_e": -0.27}, {"ligand": "I", "count": 1, "distances_Å": {"Si–I": 2.475}, "bond_order": 0.91, "relaxed_force_constant_N_per_m": 164, "ligand's_intrinsic_charge_e": -0.25}], "angles_degrees": {"C–Si–C": [112], "C–Si–I": [107]}, "centre's_charge_e": {"intrinsic": 1.06, "Bader": 2.72}, "dipole_moment_D": 2.59, "highest_filled_level_eV": -7.27, "orbital_gap_eV": 6.91, "zero_point_energy_kJ_per_mol": 293.5, "entropy_at_298_K_J_per_mol_K": 381, "strongest_harmonic_infrared_bands_[cm⁻¹,km/mol]": [[336, 43], [630, 28], [860, 207], [868, 132], [1274, 83]], "atoms_Å": "Si 0.000 0.000 0.000; C -1.035 -1.483 0.450; H -1.365 -1.995 -0.459; H -1.917 -1.186 1.017; H -0.463 -2.190 1.053; C -0.983 1.253 -0.969; H -1.866 1.570 -0.412; H -0.381 2.136 -1.187; H -1.312 0.817 -1.916; C 1.553 -0.498 -0.903; H 2.174 0.372 -1.121; H 1.294 -0.981 -1.849; H 2.142 -1.198 -0.309; I 0.688 1.083 2.117"}}, {"species": "SiMe2I", "name": "iododimethylsilicon", "formula": "C2H6ISi", "spin": "doublet", "⟨S²⟩_in_ωB97M-V": 0.752, "starts_relaxed": {"by the learned potential": 16, "by DFT, until clearly higher": 1}, "in_PBE0-D3(BJ)": {"bonds_to_the_centre": [{"ligand": "Me", "count": 2, "distances_Å": {"Si–C": 1.873}, "bond_order": 0.94, "relaxed_force_constant_N_per_m": 273, "ligand's_intrinsic_charge_e": -0.25}, {"ligand": "I", "count": 1, "distances_Å": {"Si–I": 2.462}, "bond_order": 1.02, "relaxed_force_constant_N_per_m": 166, "ligand's_intrinsic_charge_e": -0.2}], "angles_degrees": {"C–Si–C": [112], "C–Si–I": [109]}, "centre's_charge_e": {"intrinsic": 0.69, "Bader": 1.93}, "centre's_intrinsic_spin_population": 0.82, "dipole_moment_D": 2.29, "highest_filled_level_eV": -5.78, "orbital_gap_eV": 3.45, "zero_point_energy_kJ_per_mol": 194.8, "entropy_at_298_K_J_per_mol_K": 360, "strongest_harmonic_infrared_bands_[cm⁻¹,km/mol]": [[339, 35], [652, 31], [775, 34], [798, 37], [861, 72]], "atoms_Å": "Si 0.000 0.000 0.000; C 0.893 -0.140 -1.640; H 0.173 -0.332 -2.438; H 1.418 0.794 -1.862; H 1.621 -0.951 -1.623; C -1.218 1.422 0.004; H -0.700 2.361 -0.212; H -1.712 1.515 0.971; H -1.979 1.260 -0.763; I 1.659 0.367 1.781"}}, {"species": "Me", "name": "methyl radical", "formula": "CH3", "smiles": "[CH3]", "spin": "doublet", "⟨S²⟩_in_ωB97M-V": 0.753}], "run_times": ["search over shapes, conformers and spins, with the learned potential OrbMol-v2, 3 runs (4 to 14 atoms): 14 to 25 s each on 4 vCPUs (AMD EPYC).", "PBE0-D3(BJ) relaxations and vibrations, in the DFT code (14 atoms): 83 s on 8 vCPUs (AMD EPYC).", "single points in four functionals, with PBE0's charges and bond orders, in the DFT code (14 atoms): 106 s on 8 vCPUs (AMD EPYC).", "PBE0-D3(BJ) relaxations and vibrations, in the DFT code, 2 runs (4 to 10 atoms): 14 to 150 s each on 4 vCPUs (AMD EPYC, Intel Xeon).", "single points in four functionals, with PBE0's charges and bond orders, in the DFT code, 2 runs (4 to 10 atoms): 15 to 90 s each on 4 vCPUs (AMD EPYC).", "PBE0 single points without and with spin–orbit coupling, in the DFT code, 3 runs (4 to 14 atoms): 3 to 49 s each on 4 vCPUs (AMD EPYC).", "CCSD(T) in a triple-zeta basis, and MP2 in a quadruple-zeta one, in the DFT code, 2 runs (10 to 14 atoms): 76 to 80 s each on 16 vCPUs (AMD EPYC).", "CCSD(T) in a triple-zeta basis, and MP2 in a quadruple-zeta one, in the DFT code (4 atoms): 4 s on 4 vCPUs (AMD EPYC).", "PBE0-D3(BJ) single points of the two unrelaxed fragments, in the DFT code (10 atoms): 8 s on 4 vCPUs (AMD EPYC)."]}